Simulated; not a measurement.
{"formula": "BaPo", "space_group": "Fm-3m", "property": "refractive index and optical absorption", "method": {"name": "r²SCAN with spin–orbit coupling, by independent particles, with the shift that would give HSE06's gap without the coupling, and without excitons, local fields or phonons", "program": "dft", "known_error": "In our tests it missed 15 measured gaps of compounds of Tl, Pb or Bi by 0.4 eV on average, mostly too low, and eight refractive indices were 4% too high."}, "notes": ["Each transition is smeared by 0.1 eV, which limits how well an onset is placed.", "The remaining notes are on the crystal's structure and ground state.", "Nearly all the compounds of Po from which the hull is built are copies of like elements' compounds, so a missing competing phase is likelier than usual.", "Without spin–orbit coupling, the gap in r²SCAN+rVV10 of a compound of Pb, Bi or Po can be far wider than the real one, as it is in PbTe and Bi₂Te₃.", "With spin–orbit coupling a gap in r²SCAN+rVV10 is usually too narrow, so it needn't be nearer the real one than the gap without."], "caution": "Some of these results are doubtful; see the notes after them.", "values": {"refractive_index_at_long_wavelengths": 2.53, "electronic_permittivity": 6.41, "refractive_index_at_589_nm": 3.01, "abbe_number": null, "onset_of_direct_absorption_at_1_per_μm_eV": 1.87, "onset_above_band_gap_eV": 0.53, "onset_of_direct_absorption_at_10_per_μm_eV": 2.35, "direct_absorption_at_589_nm_per_μm": 6.2, "efficiency_of_an_ideal_solar_cell_0.5_μm_thick_by_direct_absorption_percent": 16.4}, "structure": {"cell": {"a": 7.148}, "sites": [["Ba", "4a", 0, 0, 0], ["Po", "4b", 0.5, 0.5, 0.5]], "relaxed_in": "r²SCAN+rVV10", "starting_structure": "a calculated one from the Materials Cloud three-dimensional crystals database, as copied in the data set Massive Atomic Diversity"}, "ground_state": {"method": "r²SCAN+rVV10", "program": "dft", "energy_above_hull_meV_per_atom": 0, "magnetic_order": "none"}, "notes_on_the_results": {"notes": ["Every transition is moved up by 0.33 eV, which without the coupling would make the least direct gap 2.54 eV, as in HSE06. The coupling narrows r²SCAN's least direct gap by 0.67 eV, to 1.55 eV, which the shift makes 1.87 eV. It narrows r²SCAN's band gap by 0.72 eV, and the same change turns the 2.06 eV in HSE06 into 1.34 eV.", "Up to 9 eV, the mean ε₂, smoothed, has a peak of 7.7 at 4.8 eV.", "Light of 589 nm lies above the direct gap, so the index there is the real part of a complex one, which we haven't tested and which can change fast with the wavelength. The index rises by 0.0520 from 656 to 486 nm, for an Abbe number of 38.7, which doesn't count, since the crystal absorbs at or near those wavelengths.", "Sunlight (AM1.5G) offers 35.0 mA/cm² above the band gap of 1.34 eV, of which a film 500 nm thick on a mirror, with no reflection at its front, absorbs 17.4 by direct transitions. With only the radiative loss of a perfect absorber with that gap, a film's efficiency would be 16.4%. With so indirect a gap a real film also absorbs with a phonon's help, as silicon does, and could be far more efficient.", "Without the coupling, by the same functional and shift, absorption would reach 1 per μm at 2.54 eV, which is 0.48 eV above its band gap of 2.06 eV; the index at 589 nm would be 2.74; a film's efficiency would be 9.1%."]}, "run_times": {"this_property": ["r²SCAN single point, 2 runs (2 atoms): 2 s (5×5×5 k-mesh) and 2 s (432 k-points) on 4 vCPUs (Intel Xeon).", "r²SCAN single point with band energies, 2 runs (2 atoms, 5×5×5 k-mesh): 2 s (bands at 29 k-points) and 3 s (bands at 5 k-points) on 4 vCPUs (Intel Xeon).", "HSE06 single point with band energies (2 atoms, 5×5×5 k-mesh, bands at 1 k-point): 13 s on 16 vCPUs (Intel Xeon).", "r²SCAN+SOC single point with band energies (2 atoms, 5×5×5 k-mesh, with a search for the band edges over many further k-points): 14 s on 4 vCPUs (AMD EPYC).", "r²SCAN+SOC single point with independent-particle optics (2 atoms, 6×6×6 k-mesh, 36×36×36 k-mesh for the optics, 42 empty bands): 5.7 min on 16 vCPUs (AMD EPYC).", "r²SCAN single point with independent-particle optics (2 atoms, 6×6×6 k-mesh, 36×36×36 k-mesh for the optics, 21 empty bands): 35 s on 16 vCPUs (AMD EPYC).", "r²SCAN single point with independent-particle optics (2 atoms, 6×6×6 k-mesh, 21 empty bands): 9 s on 4 vCPUs (AMD EPYC).", "Together these used 1.8 vCPU-hours."]}}